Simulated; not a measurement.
{"formula": "TeSe2", "space_group": "R-3m", "property": "phonon spectrum", "method": {"name": "harmonic phonons by finite displacements in r²SCAN+rVV10", "program": "The DFT code for the forces and phonopy 4.13 for the interpolation, with our own scripts for the force constants and sums", "known_error": "In our tests of r²SCAN on insulators without moments, the highest optical frequency at Γ, without any longitudinal shift, was typically 1.3% from the measured one (91 crystals) and the entropy at 298 K 1.2% (62), with nine in ten within about 6 and 4%, but one soft polar mode was 30% too low."}, "notes": ["The force constants are from frozen waves at 4 distinct wavevectors, on a superlattice that is at least 7 Å across. The softest waves were calculated again with more k-points.", "The band gap in r²SCAN+rVV10 is too small for Born charges, so the LO–TO splitting is left out near Γ, and the top of each band of modes may be too low. So may the highest frequency, and any gap between the bands may be too wide or not be real.", "The sums over the modes are given whether or not the crystal survives to each temperature, and leave out anharmonicity and thermal expansion.", "An instability between the calculated wavevectors could be missed, as could a weak one to a uniform strain.", "The Debye temperature is that of a Debye spectrum with the same mean frequency, and can lie far from the usual one, which rests on the sound waves.", "Wavevectors q are in the reciprocal axes of the conventional cell.", "The values leave out spin–orbit coupling.", "The remaining notes are on the crystal's structure and ground state.", "The ground state's two gaps alone don't show whether spin–orbit coupling has inverted the bands.", "With spin–orbit coupling a gap in r²SCAN+rVV10 is usually too narrow, unless the bands are inverted, so it needn't be nearer the real one than the gap without."], "caution": "Some of these results are doubtful; see the notes after them.", "values": {"has_imaginary_modes": false, "highest_frequency_cm-1": 227, "optical_frequencies_at_gamma_cm-1": [18, 18, 42, 63, 63, 83, 83, 136, 136, 137, 137, 161, 162, 222, 227], "frequencies_at_zone_boundary_cm-1": {"q = (0, 0, 3/2)": [13, 13, 16, 16, 29, 30, 70, 70, 78, 78, 136, 136, 137, 137, 162, 162, 226, 227], "q = (0, 1/2, 1)": [26, 47, 49, 66, 70, 71, 75, 80, 107, 108, 126, 129, 131, 132, 147, 149, 197, 204], "q = (1/2, 0, 1/2)": [48, 49, 50, 54, 71, 72, 73, 80, 106, 107, 127, 127, 132, 132, 148, 148, 200, 201]}, "dispersion_cm-1": {"(ζ, 0, 0)": {"ζ = 0": [0, 0, 0, 18, 18, 42, 63, 63, 83, 83, 136, 136, 137, 137, 161, 162, 222, 227], "ζ = 3/8*": [35, 43, 48, 60, 76, 80, 82, 85, 108, 109, 120, 123, 128, 131, 156, 157, 193, 196], "ζ = 3/4*": [21, 34, 47, 53, 81, 83, 87, 91, 106, 113, 116, 118, 119, 123, 165, 166, 198, 199], "ζ = 9/8*": [20, 30, 33, 37, 50, 51, 72, 85, 86, 92, 129, 131, 131, 132, 161, 162, 216, 219], "ζ = 3/2": [26, 47, 49, 66, 70, 71, 75, 80, 107, 108, 126, 129, 131, 132, 147, 149, 197, 204]}, "(ζ, ζ, 0)": {"ζ = 0": [0, 0, 0, 18, 18, 42, 63, 63, 83, 83, 136, 136, 137, 137, 161, 162, 222, 227], "ζ = 1/6*": [14, 33, 59, 65, 87, 91, 95, 103, 104, 109, 112, 114, 117, 118, 168, 170, 187, 189], "ζ = 1/4*": [46, 50, 71, 82, 88, 90, 101, 103, 105, 108, 111, 115, 120, 122, 163, 163, 175, 178], "ζ = 1/3*": [58, 62, 83, 84, 92, 93, 107, 107, 108, 109, 114, 114, 115, 115, 163, 163, 166, 166], "ζ = 1/2": [26, 47, 49, 66, 70, 71, 75, 80, 107, 108, 126, 129, 131, 132, 147, 149, 197, 204]}, "(0, 0, ζ)": {"ζ = 0": [0, 0, 0, 18, 18, 42, 63, 63, 83, 83, 136, 136, 137, 137, 161, 162, 222, 227], "ζ = 3/8*": [4, 4, 8, 18, 18, 42, 64, 64, 83, 83, 136, 136, 137, 137, 161, 162, 223, 227], "ζ = 3/4*": [8, 8, 16, 17, 17, 39, 66, 66, 81, 81, 136, 136, 137, 137, 161, 162, 224, 227], "ζ = 9/8*": [11, 11, 16, 16, 23, 35, 69, 69, 79, 79, 136, 136, 137, 137, 162, 162, 225, 227], "ζ = 3/2": [13, 13, 16, 16, 29, 30, 70, 70, 78, 78, 136, 136, 137, 137, 162, 162, 226, 227]}}, "density_of_states": {"bin_width_cm-1": 20, "percent_of_modes": [1, 6, 10, 10, 17, 20, 14, 5, 8, 7, 2, 0]}, "mean_frequency_cm-1": 107, "mean_frequency_by_element_cm-1": {"Te": 95, "Se": 114}, "debye_temperature_of_the_mean_frequency_K": 206, "widest_gap_cm-1": 9, "branch_groups": [{"branches": 14, "range_cm-1": [0, 137], "kinetic_energy_percent": {"Se": 68, "Te": 32}}, {"branches": 4, "range_cm-1": [146, 227], "kinetic_energy_percent": {"Se": 62, "Te": 38}}], "zero_point_energy_meV_per_atom": 20.0, "vibrational_free_energy_meV_per_atom": {"50 K": 18, "100 K": 11, "200 K": -18, "298 K": -59, "600 K": -229, "1000 K": -514}, "vibrational_entropy_J_per_K_mol_atoms": {"50 K": 8.2, "100 K": 19.8, "200 K": 35.1, "298 K": 44.7, "600 K": 61.9, "1000 K": 74.6}, "isochoric_heat_capacity_J_per_K_mol_atoms": {"50 K": 12.6, "100 K": 20.1, "200 K": 23.5, "298 K": 24.3, "600 K": 24.8, "1000 K": 24.9}, "isochoric_specific_heat_at_298_K_J_per_g_K": 0.255, "mean_on_site_force_constant_N_per_m": {"Te": 93, "Se": 67}, "rms_displacement_along_one_axis_at_298_K_Å": null, "rms_displacement_along_one_axis_at_0_K_Å": null, "rms_displacement_by_axis_at_298_K_Å": null}, "structure": {"cell": {"a": 3.937, "c": 37.108}, "sites": [["Te", "3a", 0, 0, 0], ["Te", "3b", 0, 0, 0.5], ["Se", "6c", 0, 0, 0.1217], ["Se", "6c", 0, 0, 0.2884]], "relaxed_in": "r²SCAN+rVV10", "starting_structure": "a calculated one from the Alexandria database"}, "ground_state": {"method": "r²SCAN+rVV10", "program": "dft", "energy_above_hull_meV_per_atom": 14, "magnetic_order": "none"}, "notes_on_the_results": {"notes": ["With so small a gap the electrons are smeared by 0.15 eV, as a metal's are, which can put some of them across it.", "No mode is imaginary at the wavevectors that were calculated. Between them the interpolation dips to 12i cm⁻¹ in a few modes, which is probably its own error. Calculated directly at q = (1/8, 1/8, 0), where it gave 11i, the lowest mode is 24 cm⁻¹.", "The zone's boundary is listed only where a wave doubles the cell. The softest mode there has 57% of its kinetic energy on Te and 43% on Se, and moves the atoms mostly perpendicular to c. Te moves furthest.", "The displacements are unsettled and may be far off, and the sums at 50 to 200 K are less sure than the rest, since they rest on the longest waves, which the interpolation makes too soft.", "The dispersion's lines are in the reciprocal axes of the conventional cell, and run from Γ up to the wave that doubles the primitive cell. A point with * is interpolated, which is least sure for the lowest branches, and can make a real mode imaginary. On a superlattice under 10 Å across, a low mode with * can be off by half or more, as one was in our test of HfVGe. Here the interpolation may well make the lowest modes too soft. Without the LO–TO splitting, its longitudinal modes may be too low at ζ = 0, and any interpolated point is less sure.", "The remaining notes are on the crystal's structure and ground state.", "The crystal's relaxation began in space group C2/m with 6 atoms in the primitive cell, and ended within 0.03 Å of the higher symmetry of space group R-3m.", "The crystal lies 14 meV per atom above another structure of this formula, one from the Materials Project in space group C2, whose strongest bonds, judged by their lengths, form chains.", "In r²SCAN+rVV10, a gap as narrow as this crystal's is often half the real one, or less."]}, "run_times": {"this_property": ["r²SCAN+rVV10 single point (6 atoms, 784 k-points): 31 s on 4 vCPUs (AMD EPYC).", "r²SCAN+rVV10 single point, 43 runs: from 15 s (6 atoms, 2,048 k-points) to 4.2 min (12 atoms, 1,024 k-points) on 16 vCPUs (AMD EPYC), summing to 63 min.", "phonopy, phonon spectrum and thermal properties from given force constants (6 atoms): 1 s on 4 vCPUs (Intel Xeon).", "phonopy, phonon density of states from given force constants (6 atoms): 2 s on 4 vCPUs (Intel Xeon).", "phonopy, phonon dispersion from given force constants (6 atoms): 1 s on 4 vCPUs (Intel Xeon).", "Together these used 17 vCPU-hours."]}}